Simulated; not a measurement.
{"formula": "FeCuZn", "space_group": "Pbcm", "property": "electric field gradients and quadrupole couplings", "method": {"name": "r²SCAN", "program": "dft", "known_error": "In our tests on 74 crystals, none a known magnet or with a U, 83 quadrupole couplings lay typically 10% from the measured ones, but small ones can be far off, and in four salts with nearly degenerate d orbitals Fe's Mössbauer splittings were mostly 1.6 to 3 times too large."}, "notes": ["The gradients are for atoms at rest. Vzz is the tensor's principal value of largest size. A coupling is the size of eQVzz/h, for the isotope's tabulated quadrupole moment Q (Stone, IAEA, INDC(NDS)-0833, 2021).", "The gradients are those of the magnetic state, whose order, uneven filling of the orbitals or slight distortion can give a site a gradient or an asymmetry that the structure's symmetry forbids. Where it makes a site's atoms differ, the largest is given. An NQR line leaves out the hyperfine field of that order, which would split it.", "The remaining notes are on the crystal's structure and ground state.", "r²SCAN puts the magnetic metals Cr, Fe and Co too low in energy beside many of their compounds, so one that has been made can seem unstable, most of all where that element is among its competing phases.", "r²SCAN can give a metal moments that are too large, or that the real one lacks, and can choose the wrong order."], "caution": "Some of these results are doubtful; see the notes after them.", "structure": {"cell": {"a": 8.044, "b": 4.332, "c": 4.223}, "sites": [["Fe", "4d", 0.0748, 0.0645, 0.25], ["Cu", "4d", 0.4183, 0.0716, 0.25], ["Zn", "4d", 0.256, 0.5642, 0.25]], "relaxed_in": "r²SCAN", "starting_structure": "a calculated one from the Alexandria database"}, "values": {"sites": {"Fe": {"Vzz_1e21_V_per_m2": 2.69, "asymmetry": 0.02}, "Cu": {"Vzz_1e21_V_per_m2": -0.32, "asymmetry": 0.47, "Vzz_axis": "at 19° to its shortest bond (to Zn)", "isotope": "63Cu", "quadrupole_coupling_size_MHz": 1.69, "highest_NQR_line_MHz": 0.878}, "Zn": {"Vzz_1e21_V_per_m2": -1.72, "asymmetry": 0.61, "isotope": "67Zn", "quadrupole_coupling_size_MHz": 5.07, "highest_NQR_line_MHz": 1.43}}}, "ground_state": {"method": "r²SCAN", "program": "dft", "energy_above_hull_meV_per_atom": 66, "magnetic_order": "antiferromagnetic"}, "notes_on_the_results": {"notes": ["At Cu, a coarser mesh of k-points changes the gradient by 10%.", "By Löwdin's projections, Cu's d orbitals hold 9.81 electrons, and dxy + dx²−y² − (dxz + dyz)/2 − dz² is 0.00, with z along the axis of Vzz. These counts move charge from anions to cations, so they compare only between sites with like neighbours, and to about 0.03 electron. A positive imbalance makes Vzz more positive, but uneven p orbitals, which aren't counted, often outweigh it.", "At Fe and Zn, a coarser mesh of k-points may change the gradient by up to a quarter, or by 0.04 × 10²¹ V/m² where it is small."]}, "run_times": {"this_property": ["r²SCAN single point with electric field gradients, 2 runs (24 atoms, spin-polarised): 48 s (288 k-points) and 63 s (648 k-points) on 16 vCPUs (AMD EPYC).", "r²SCAN single point (24 atoms, 288 k-points, spin-polarised): 3.3 min on 16 vCPUs (Intel Xeon).", "Together these used 82 vCPU-minutes."]}}